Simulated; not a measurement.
{"material": "amorphous Ta₅₁Si₂₉La₁₅Hf₅ oxide", "family": "amorphous high-κ oxides", "design": {"base": "Ta", "second": "Si", "second_percent": 29, "third": "Hf", "third_percent": 5, "fourth": "La", "fourth_percent": 15, "nitrogen": 0}, "nominal_atomic_percent": {"Hf": 1.57, "La": 4.72, "O": 68.55, "Si": 9.12, "Ta": 16.04}, "method": "One cell of this glass, which learned potentials quenched from the melt and DFT then relaxed. One cell's values scatter about the glass's. Springs kept the hot anions from pairing. So fast a quench leaves more disorder than a real glass has, and the composition may really crystallise or unmix. VASP then calculated the cells in r²SCAN+rVV10 at one k-point, without spin. A cell counts as relaxed if no force is over 0.15 eV/Å. A learned potential proposes how the ions follow a strain or a field, and directions in which it slides are pinned. That can leave one cell's modulus a fifth too high. The moduli are Voigt's averages, an upper bound. Neighbours are counted within 1.32 times the cation's usual distance to its three nearest anions, and their means are over the cations. The mean bond length averages each kind of bond's median. The formation energy is from the elements' crystals and molecules, whose runs had their own cutoff and k-meshes, with no correction. The electrons' responses are plain r²SCAN's. The spectrum is of independent electrons on a finer mesh, with the empty bands raised by HSE06's shift. Tauc's line is fitted where α is 30,000 to 200,000 per cm, and no gap is given where it ends well below the cells' lowest transitions. The index is at 633 nm, from ε∞ in a finite field, with that spectrum's dispersion.", "check_against_measurements": {"summary": "Against measurements on dense films and bulk glasses of oxides and oxynitrides, this method's mean error, and its root-mean-square error in a change, were: density 1% low and 5% (45 cases); Young's modulus 18% low and 21% (29 cases); index 1% high and 3% (34 cases); dielectric constant κ 3% low and 37% (76 cases); Tauc gap 13% low and 23% (31 cases, and 1 with no value). Over amorphous materials of all sorts, they were 1% high and 2% for 50 bond lengths, and 1% high and 13% for 53 coordination numbers. No formation energy or thermal conductivity was compared.", "properties": {"density": {"bar": "met", "least_change_taken_as_resolved": "12%"}, "Young's modulus": {"bar": "missed, with an error in a change of 21% (23% among films), against a bar of 11% and 64% for predicting no change", "least_change_taken_as_resolved": "26%"}, "refractive index": {"bar": "missed, with an error in a change of 4.1% among films, against a bar of 3.5% and 19% for predicting no change", "least_change_taken_as_resolved": "7%"}, "dielectric constant κ": {"bar": "missed, with an error in a change of 37% (45% among films), against a bar of 15% and 90% for predicting no change", "least_change_taken_as_resolved": "57%"}, "Tauc gap": {"bar": "missed, with an error in a change of 23%, against a bar of 9% and 39% for predicting no change", "least_change_taken_as_resolved": "26%"}, "mean bond length": {"bar": "missed, with an error in a change of 2.7% among films, against a bar of 2% and 22% for predicting no change", "least_change_taken_as_resolved": "4%"}, "mean coordination number": {"bar": "missed, with an error in a change of 13% (15% among films), against a bar of 10% and 69% for predicting no change", "least_change_taken_as_resolved": "17%"}}}, "atoms_in_the_cell": {"Hf": 2, "La": 4, "O": 68, "Si": 9, "Ta": 16}, "density_g_per_cm3": 5.708, "youngs_modulus_gpa": 62.818, "mean_coordination": 5.387, "mean_bond_length_angstrom": 1.986, "formation_energy_ev_per_atom": -3.13, "static_dielectric_constant": 11.313, "refractive_index": 1.843, "tauc_gap_ev": 5.188, "bulk_modulus_gpa": 59.079, "shear_modulus_gpa": 23.745, "electronic_dielectric_constant": 3.296, "hse06_gap_between_levels_at_gamma_ev": 5.008, "failures": [], "structure_from_the_learned_potential": {"cubic_cell_side_angstrom": 11.51, "positions_angstrom": {"Hf": [[5.471, 10.361, 5.02], [4.466, 1.297, 7.718]], "La": [[5.254, 10.433, 10.657], [3.422, 3.986, 5.158], [8.471, 6.178, 6.7], [10.359, 3.169, 4.83]], "O": [[4.87, 2.451, 0.425], [3.371, 8.281, 6.975], [5.476, 0.064, 6.562], [10.21, 10.251, 9.571], [9.325, 5.311, 4.482], [9.964, 0.648, 3.014], [1.06, 1.156, 2.296], [0.019, 0.18, 7.894], [3.473, 2.484, 9.385], [5.067, 6.626, 2.364], [10.903, 3.115, 11.178], [4.314, 6.628, 11.352], [2.658, 4.896, 7.147], [3.732, 11.064, 8.784], [0.175, 2.547, 6.903], [2.05, 10.631, 6.717], [9.495, 8.509, 11.388], [0.223, 4.276, 9.019], [6.221, 4.652, 0.582], [8.966, 5.975, 1.818], [3.649, 6.765, 4.829], [8.11, 10.661, 1.514], [6.177, 5.696, 5.514], [4.453, 3.178, 3.164], [5.585, 1.149, 9.648], [2.562, 4.816, 9.98], [8.303, 3.176, 10.784], [2.477, 7.229, 1.754], [5.489, 3.795, 9.799], [10.174, 7.572, 5.244], [4.219, 11.397, 0.967], [4.59, 0.052, 3.686], [3.612, 9.348, 4.616], [7.025, 1.769, 2.221], [9.882, 2.428, 8.858], [7.641, 4.963, 8.516], [0.687, 5.719, 0.497], [8.594, 7.686, 8.643], [10.905, 10.513, 1.207], [6.07, 8.439, 5.614], [6.831, 4.582, 2.872], [5.652, 9.285, 3.082], [0.375, 0.601, 4.823], [2.051, 4.884, 2.688], [0.079, 6.672, 2.855], [9.961, 4.376, 6.973], [1.857, 3.185, 0.59], [7.066, 8.055, 1.051], [10.878, 9.351, 6.938], [4.223, 8.9, 1.056], [1.507, 3.006, 4.371], [7.44, 10.682, 4.15], [8.334, 1.935, 4.742], [11.277, 9.746, 4.224], [6.014, 8.109, 9.947], [9.267, 8.576, 2.931], [1.023, 9.418, 8.937], [7.334, 7.154, 3.456], [2.849, 1.639, 6.543], [9.457, 0.864, 11.053], [7.73, 6.212, 11.027], [4.763, 3.272, 7.248], [3.592, 8.542, 9.636], [11.009, 3.537, 2.61], [4.68, 6.136, 8.784], [7.673, 10.03, 10.498], [1.971, 10.284, 2.577], [1.284, 8.038, 5.442]], "Si": [[4.801, 2.384, 10.348], [11.301, 8.731, 5.477], [4.022, 7.317, 1.285], [1.331, 6.116, 1.965], [9.699, 2.341, 10.469], [10.82, 3.452, 7.989], [4.605, 7.299, 9.895], [11.204, 10.168, 8.32], [2.904, 8.121, 5.412]], "Ta": [[7.206, 4.545, 10.2], [3.747, 4.461, 8.515], [1.22, 3.039, 2.488], [7.994, 8.089, 10.298], [0.969, 4.251, 10.86], [8.177, 0.772, 3.377], [9.795, 6.755, 3.392], [3.859, 10.362, 2.412], [2.723, 9.598, 8.174], [5.618, 7.04, 4.484], [0.216, 11.071, 2.871], [1.12, 0.852, 6.456], [7.106, 6.066, 1.637], [9.515, 10.469, 11.366], [5.808, 3.202, 1.975], [7.532, 9.175, 2.517]]}}, "structure_relaxed_by_dft": {"cubic_cell_side_angstrom": 11.441, "positions_angstrom": {"Hf": [[5.503, 10.271, 5.052], [4.496, 1.304, 7.673]], "La": [[5.221, 10.395, 10.611], [3.472, 4.009, 5.123], [8.352, 6.096, 6.616], [10.292, 3.093, 4.768]], "O": [[4.756, 2.451, 0.432], [3.336, 8.2, 6.965], [5.541, 0.07, 6.564], [10.1, 10.226, 9.487], [9.25, 5.223, 4.444], [9.926, 0.715, 2.981], [1.114, 1.147, 2.245], [0.06, 0.211, 7.849], [3.386, 2.484, 9.301], [5.053, 6.57, 2.352], [10.787, 3.164, 11.139], [4.294, 6.575, 11.284], [2.577, 4.876, 7.072], [3.731, 11.019, 8.71], [0.184, 2.547, 6.845], [2.031, 10.552, 6.65], [9.469, 8.44, 11.287], [0.203, 4.285, 8.952], [6.174, 4.609, 0.574], [8.942, 5.904, 1.779], [3.597, 6.718, 4.788], [8.068, 10.6, 1.528], [6.078, 5.61, 5.426], [4.351, 3.104, 3.117], [5.542, 1.203, 9.598], [2.528, 4.853, 9.919], [8.192, 3.115, 10.722], [2.485, 7.25, 1.78], [5.369, 3.826, 9.748], [10.072, 7.517, 5.216], [4.228, 11.353, 1.012], [4.661, 0.034, 3.702], [3.616, 9.287, 4.627], [6.971, 1.732, 2.174], [9.818, 2.404, 8.806], [7.569, 4.875, 8.43], [0.696, 5.754, 0.509], [8.514, 7.622, 8.552], [10.847, 10.444, 1.206], [6.078, 8.35, 5.64], [6.775, 4.534, 2.868], [5.628, 9.13, 3.137], [0.378, 0.597, 4.756], [2.119, 4.875, 2.661], [0.121, 6.62, 2.903], [9.87, 4.33, 6.903], [1.861, 3.195, 0.548], [7.038, 7.994, 1.036], [10.763, 9.33, 6.886], [4.266, 8.863, 1.054], [1.539, 2.974, 4.375], [7.443, 10.557, 4.143], [8.232, 1.895, 4.715], [11.173, 9.687, 4.183], [5.97, 8.075, 9.884], [9.255, 8.492, 2.866], [0.993, 9.369, 8.894], [7.326, 7.094, 3.451], [2.885, 1.605, 6.498], [9.412, 0.866, 11.02], [7.682, 6.157, 10.939], [4.744, 3.291, 7.193], [3.538, 8.513, 9.626], [11.025, 3.537, 2.586], [4.631, 6.136, 8.69], [7.616, 9.976, 10.458], [1.983, 10.214, 2.61], [1.247, 7.99, 5.422]], "Si": [[4.698, 2.409, 10.291], [11.197, 8.684, 5.447], [4.021, 7.282, 1.278], [1.359, 6.111, 1.973], [9.62, 2.339, 10.418], [10.745, 3.435, 7.929], [4.561, 7.271, 9.83], [11.123, 10.135, 8.264], [2.864, 8.068, 5.401]], "Ta": [[7.122, 4.496, 10.122], [3.678, 4.464, 8.449], [1.309, 3.025, 2.482], [7.948, 8.024, 10.221], [0.931, 4.275, 10.801], [8.123, 0.738, 3.331], [9.75, 6.674, 3.377], [3.867, 10.287, 2.443], [2.696, 9.546, 8.136], [5.561, 7.018, 4.438], [0.224, 11.022, 2.857], [1.144, 0.866, 6.392], [7.08, 6.011, 1.613], [9.448, 10.404, 11.303], [5.745, 3.16, 1.965], [7.512, 9.092, 2.536]]}}, "run_times": ["melt and quench on the learned potential PET-MAD-S 1.6 (with VASP's single points, to correct its pressure), 6 runs (98 to 102 atoms): 4,115 to 10,899 s each on 4 vCPUs (AMD EPYC, Intel Xeon).", "r²SCAN+rVV10 relaxation in VASP, 6 runs (98 to 102 atoms): 967 to 5,225 s each on 16 vCPUs (AMD EPYC).", "r²SCAN response to a field in VASP, 4 runs (99 to 102 atoms): 1,750 to 3,023 s each on 16 vCPUs (AMD EPYC, Intel Xeon).", "r²SCAN response to a field in VASP (again, by damped steps, as the Born charges had missed their sum rule), 3 runs (99 to 101 atoms): 2,277 to 6,502 s each on 16 vCPUs (AMD EPYC, Intel Xeon).", "r²SCAN+rVV10 force constants in VASP, 4 runs (99 to 102 atoms): 816 to 1,324 s each on 16 vCPUs (AMD EPYC, Intel Xeon).", "r²SCAN+rVV10 elastic constants in VASP, 6 runs (98 to 102 atoms): 1,120 to 1,623 s each on 16 vCPUs (AMD EPYC, Intel Xeon).", "HSE06 levels in VASP, 4 runs (99 to 102 atoms): 358 to 509 s each on 16 vCPUs (AMD EPYC).", "r²SCAN optical spectrum in VASP, 4 runs (99 to 102 atoms): 691 to 985 s each on 16 vCPUs (AMD EPYC)."]}